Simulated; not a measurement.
{"formula": "ZrFe6Ge4", "space_group": "R-3m", "property": "magnetic ground state among collinear orders", "method": {"name": "r²SCAN", "program": "dft", "known_error": "On metals of V to Ni other than oxides and halides in our tests, it told rightly whether a magnet has a net moment or is an antiferromagnet in 82 of 96, made strong magnets' net moments 14% too large on average, and gave moments to 13 of 22 that have no magnetic order."}, "notes": ["The moments are spins alone, and a site's is that within a sphere whose radius is about 0.4 of its atom's shortest bond.", "A label such as Ge1 counts that element's sites, in the structure's order.", "r²SCAN puts the magnetic metals Cr, Fe and Co too low in energy beside many of their compounds, so one that has been made can seem unstable, most of all where that element is among its competing phases.", "r²SCAN can give a metal moments that are too large, or that the real one lacks, and can choose the wrong order."], "caution": "Some of these results are doubtful; see the notes after them.", "structure": {"cell": {"a": 5.095, "c": 20.052}, "sites": [["Zr", "3a", 0, 0, 0], ["Fe", "18h", 0.1631, 0.8369, 0.4367], ["Ge", "6c", 0, 0, 0.131], ["Ge", "6c", 0, 0, 0.3329]], "relaxed_in": "r²SCAN", "starting_structure": "a calculated one from the Materials Cloud three-dimensional crystals database, as copied in the data set Massive Atomic Diversity"}, "values": {"magnetic_order": "antiferromagnetic", "kind_of_order_is_decided_in_this_method": true, "net_moment_μB_per_formula_unit": 0.0, "site_moments_μB": {"Fe": [2.72, -2.72], "Ge1": [0.07, -0.07]}, "list_of_orders": [{"order": "the ground state's order (spins opposed in none of the Fe–Fe pairs at 2.49 Å, none at 2.60 Å, none at 2.94 Å and all at 4.20 Å)", "energy_meV_per_magnetic_atom": -9.9}, {"order": "parallel spins", "energy_meV_per_magnetic_atom": 0}, {"order": "spins opposed in none of the Fe–Fe pairs at 2.49 Å, none at 2.60 Å, all at 2.94 Å and all at 4.20 Å", "energy_meV_per_magnetic_atom": 9.1}, {"order": "spins opposed in none of the Fe–Fe pairs at 2.49 Å, none at 2.60 Å, all at 2.94 Å and none at 4.20 Å", "energy_meV_per_magnetic_atom": 34}]}, "ground_state": {"method": "r²SCAN", "program": "dft", "energy_above_hull_meV_per_atom": 4}, "notes_on_the_results": {"notes": ["By their coarse meshes of k-points, the list's energies can be several meV off.", "Spins are parallel out to 3.91 Å, and opposed in all of the Fe–Fe pairs at 4.14 Å and in none at 4.41 Å. The spins form (001) layers 2.5 to 4.1 Å apart, two up and two down.", "This is the lowest state found from 14 collinear starts. The list's distances and energies, per Fe, are from rougher runs with fewer k-points, on the structure relaxed from parallel spins. With the two compared states relaxed and with the full k-points, this state lies 13.7 meV per Fe below parallel spins. The list leaves out further states, from +114 up."]}}